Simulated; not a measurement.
{"formula": "BaGe4O9", "space_group": "P321", "property": "doping limits", "method": {"name": "r²SCAN supercells of the charged native defects, at one k-point, corrected for their size, and set against HSE06's band edges", "program": "VASP 6.6.1, with our DFT code for the band edges and the permittivity, and pydefect 0.10.1 for the correction", "known_error": "Where two crystals' limits differed by 0.75 eV or more, the one with the lower value had reached the higher measured carrier density in 26 of 26 p-type pairs, mostly against three oxides, and 36 of 47 n-type ones, and in wide gaps the limits can be too hopeful by 0.7 eV or more."}, "notes": ["A limit is the Fermi level at which the first of these native defects costs nothing, and says nothing of whether a dopant dissolves or is shallow.", "Aligned by the mean electrostatic potential, HSE06's valence-band top lies 0.82 eV below r²SCAN's, and its conduction-band bottom 0.34 eV above r²SCAN's, whose gap is 4.04 eV with the supercell's settings. HSE06 can make a gap this wide too narrow, and both limits too hopeful. In our tests the limits were up to 0.7 eV too hopeful in main-group oxides and nitrides, and the gaps fell shortest in salts, while those of titanates and a tantalate were about right. The chemical potentials are bounded by the crystal's competing phases, calculated in our DFT code with r²SCAN at 0 K, and by O₂ at 1000 K and 1 bar, with free energies from CODATA and the NIST-JANAF tables. Any lower form of its own formula is ignored.", "The remaining notes are on the crystal's structure and ground state.", "The gap in r²SCAN is typically 20 to 30% too narrow, by our tests."], "structure": {"cell": {"a": 11.649, "c": 4.755}, "sites": [["Ba", "3e", 0.332, 0, 0], ["Ge", "1a", 0, 0, 0], ["Ge", "2d", "1/3", "2/3", 0.1011], ["Ge", "3f", 0.821, 0, 0.5], ["Ge", "6g", 0.1498, 0.6625, 0.5916], ["O", "3f", 0.5179, 0, 0.5], ["O", "6g", 0.0636, 0.1519, 0.2352], ["O", "6g", 0.1115, 0.7868, 0.6916], ["O", "6g", 0.182, 0.5885, 0.8753], ["O", "6g", 0.2501, 0.5137, 0.3256]], "relaxed_in": "r²SCAN", "starting_structure": "a calculated one from the Materials Project"}, "values": {"host_band_gap_eV": 5.2, "p_type_limit_above_valence_band_eV": null, "n_type_limit_below_conduction_band_eV": null, "growth_for_these_limits": "the best for each doping"}, "ground_state": {"method": "r²SCAN", "program": "our DFT code", "energy_above_hull_meV_per_atom": 0, "magnetic_order": "none"}, "notes_on_the_results": {"notes": ["The limits are from vacancies of Ba, Ge and O; the vacancy of a whole Ge₃O₉ ion; interstitial Ba, Ge and O; the antisites O on Ba, O on Ge, Ba on O, Ge on O and Ge on Ba. Of the sites of Ge and O, only three each were calculated. Net charges are in brackets, with any spin. With its electrons paired, each is taken at its usual charges, or, if it has none, at growing charges of both signs, up to one that is too great for it, and beyond 4 only as far as its ions' full charges lead. Unpaired electrons are tried where one of those states has a level for them. A listed state needn't be the defect's stable one anywhere in the gap, and at a high charge may include carriers that the host traps beside it. No molecular ion was calculated as an interstitial. The supercell has 84 atoms, and its images lie 9.5 Å apart. There, at one mean-value k-point, away from Γ, VASP relaxed 122 defect structures with PBEsol, and then, with r²SCAN, each defect's best at each charge that it held. A relaxation stops, often at its first step in the second functional, once it is predicted to gain under 4 meV more in the first or 8 meV in the second, and that gain is counted. One that runs out of steps may have up to 50 meV left. The size correction (after Kumagai and Oba) uses a static permittivity of 9.8 to 12.0 by axis.", "p-type limit: not settled, since the whole cell rearranged around one form of Ge on O (6+), which might pin first. The structures that did settle put it at 1.58 eV or more, counted from the valence-band top into the gap. With the Fermi level at that value, the O vacancy (2+) costs nothing. This is with chemical potentials, counted from the elements at 0 K, of −6.44 eV for Ba, −3.25 eV for Ge and −1.10 eV for O, in equilibrium with O₂ gas at 1000 K and 1 bar and solid GeO₂ from the Materials Project.", "In that growth, with the Fermi level at the valence-band top, the formation energies, in the order in which the donors would pin it, are −3.17 eV for the O vacancy (2+), −8.91 eV for the Ge₃O₉ vacancy (6+), −5.76 eV for interstitial Ge (4+), −5.43 eV for Ba on O (4+), −6.18 eV for interstitial Ge (5+, spin 1/2), −6.79 eV for Ge on O (6+), −4.28 eV for Ge on O (4+), −5.28 eV for Ge on O (5+, spin 1/2), −3.09 eV for interstitial Ge (3+, spin 1/2), −1.59 eV for interstitial Ba (2+), −1.00 eV for interstitial Ge (2+), −1.28 eV for interstitial Ba (3+, spin 1/2), −0.86 eV for Ge on O (3+, spin 1/2), −0.70 eV for Ba on O (3+, spin 1/2), 0.20 eV for the O vacancy (+, spin 1/2), 1.19 eV for O on Ge (4+, spin 1), 1.29 eV for O on Ge (3+, spin 3/2), 1.15 eV for Ba on O (2+), 1.24 eV for Ge on O (2+), 2.16 eV for Ge on Ba (2+), 5.03 eV for O on Ge (2+), 2.54 eV for Ge on Ba (+, spin 1/2) and 6.53 eV for O on Ge (+, spin 1/2). Where a defect costs more at a greater charge, by these energies it never takes that charge with the Fermi level in the gap. For O on Ba (2+) and a lower form of Ge on Ba (2+) there is only a rough estimate from PBEsol, by which each would pin the Fermi level later. Around the O vacancy (2+), its 2 nearest Ge (at first 1.74 to 1.88 Å away) move about 0.15 Å outwards.", "n-type limit: not settled, since the whole cell rearranged around O on Ba (4−), O on Ge (6−) and one form of Ge on O (4−), which might pin first. The structures that did settle put it at −0.13 eV or more, counted from the conduction-band bottom into the gap. Only with the Fermi level at that value would the Ge vacancy (4−) and the Ba vacancy (2−) cost nothing. This is with chemical potentials, counted from the elements at 0 K, of −4.08 eV for Ba, 0.00 eV for Ge and −2.81 eV for O, in equilibrium with elemental Ge and solid BaGeO₃ from OQMD.", "In that growth, with the Fermi level at the conduction-band bottom, the formation energies, in the order in which the acceptors would pin it, are 0.53 eV for the Ge vacancy (4−), 0.27 eV for the Ba vacancy (2−), 0.44 eV for interstitial O (2−), 1.30 eV for Ge on O (2−), 2.80 eV for Ge on O (4−), 2.65 eV for the Ge vacancy (3−, spin 1/2), 4.28 eV for O on Ge (4−), 2.10 eV for Ge on O (−, spin 1/2), 6.58 eV for O on Ge (3−, spin 1/2), 4.88 eV for O on Ba (2−), 2.52 eV for interstitial O (−, spin 1/2), 7.40 eV for O on Ge (2−), 4.15 eV for the Ba vacancy (−, spin 1/2), 7.26 eV for O on Ba (−, spin 1/2) and 9.71 eV for O on Ge (−, spin 1/2). Where a defect costs more at a greater charge, by these energies it never takes that charge with the Fermi level in the gap. For a lower form of O on Ge (4−), Ba on O (2−), Ba on O (4−) and Ge on O (3−) there is only a rough estimate from PBEsol, by which each would pin the Fermi level later. Around the Ge vacancy (4−), its 4 nearest O (at first 1.74 to 1.78 Å away) move about 0.3 Å outwards.", "O on Ba (4+) and Ge on Ba (3+) are left out, since each doesn't hold that charge here, and takes electrons from the valence band or from distant atoms. Whether a defect holds a charge was tested only in PBEsol or r²SCAN, so a state that is left out might be held with the Fermi level between r²SCAN's band edge and HSE06's. One of the runs for O on Ba (4−) gave no usable energy, so a cheaper form may have been missed. A hole or an electron in a wide orbital that is made of a band's own states is taken to move with that band's edge from r²SCAN to HSE06. The formation energies above include that change, which is 0.82 eV for interstitial Ba (3+, spin 1/2).", "The remaining notes are on the crystal's structure and ground state.", "The crystal's relaxation began in space group P3 with 42 atoms in the primitive cell, and ended within 0.03 Å of the higher symmetry of space group P321."]}, "run_times": {"this_property": ["Our DFT code, r²SCAN single point (42 atoms, 20 k-points): 30 s on 4 vCPUs (AMD EPYC).", "Our DFT code, r²SCAN single point (42 atoms, 81 k-points): 27 s on 16 vCPUs (AMD EPYC).", "Our DFT code, HSE06 single point with band energies (42 atoms, 16 k-points, bands at 2 k-points): 5.9 min on 16 vCPUs (AMD EPYC).", "Our DFT code, r²SCAN single point with band energies (42 atoms, 45 k-points, bands at 4 k-points): 21 s on 16 vCPUs (AMD EPYC).", "Our DFT code, r²SCAN DFPT Γ-point phonons, permittivity and Born charges with their ground state (42 atoms, 20 k-points, further k-points of its own for the field's response): 5.1 min on 16 vCPUs (AMD EPYC).", "pydefect, finite-size charge corrections, 162 runs: 2 to 4 s each on 4 vCPUs (AMD EPYC), summing to 6.0 min.", "Our DFT code, r²SCAN DFPT permittivity and Born charges with their ground state (42 atoms, 20 k-points, further k-points of its own for the field's response): 2.8 min on 16 vCPUs (AMD EPYC).", "Our DFT code, RPA@r²SCAN dielectric matrix at one q-point with its ground state (42 atoms, 2 k-points, 2,331 empty bands, 100 eV screening cutoff): 2.6 min on 16 vCPUs (AMD EPYC).", "Our DFT code, DD-RSH-CAM single point (42 atoms, 16 k-points): 4.3 min on 16 vCPUs (AMD EPYC).", "Our DFT code, DD-RSH-CAM's screened stand-in single point with band energies (42 atoms, 16 k-points, bands at 2 k-points): 5.4 min on 16 vCPUs (AMD EPYC).", "Its runs, timed or not, include those on the perfect crystal, and any on an element, but not those behind its hull of competing phases."]}}